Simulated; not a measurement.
{"material": "P6₃/mmc Pm(0001) on Pbcn W₂C(101)", "family": "joints between two conductors", "design": {"substrate": "W2C", "film": "Pm", "fit": 1}, "method": "One abrupt interface between two stoichiometric slabs in vacuum, at 0 K, with the film strained to the substrate. Indices are on the axes of each space group's standard setting. Each crystal was relaxed beforehand in r²SCAN+rVV10 in VASP. The learned potential PET-MAD ranked its faces and endings, and with D3 chose the arrangement, and but for magnetic metals and some other magnets set the film's thinning and inner displacements and each slab's far face, which DFT holds as they are. r²SCAN+rVV10 in our DFT code (PAW, 480 eV, dipole correction) relaxed up to 6 Å on each side of the interface, and the same atoms of each slab alone, for up to three pairs of endings. The values are those of the pair with the highest work of separation less the cost of its two cuts, which is the potential's less what the bare slabs gain in DFT.", "check_against_measurements": {"summary": "The works were compared with published values for 30 pairs. The 6 pairs of solid elements, whose values rest on estimated surface energies, were 0.27 J/m² off (root mean square), but the 24 of a metal on a carbide, nitride or boride, mostly measured as liquid drops and then raised by 28% (the median by which the solid metals' calculated surface energies exceed their liquids' measured surface tensions), were 1.3 J/m² too high on average, and their differences hardly beat predicting none (1.15 against 1.26 J/m²). The work functions of 41 faces, nearly all of elements, were 0.31 eV off, and 0.11 eV too low on average. Works between other compounds, and the distance, are unchecked. About a fifth of the library was added after this comparison: most of its magnets, ordered alloys and semimetals, every crystal of over 24 atoms, and those with Pr, Nd or a noble gas.", "properties": {"work of separation": {"bar": "missed, with an error in a change of 1.18 J/m², against a bar of 0.45 and 1.44 for predicting no change", "least_change_taken_as_resolved": "1.45 J/m²"}, "contact potential": {"bar": "missed, with an error in a change of 0.41 eV, against a bar of 0.30 and 0.82 for predicting no change", "least_change_taken_as_resolved": "0.45 eV"}}}, "warnings": ["The 4f electrons of Pm are held in the core, as for a trivalent atom, by pslibrary's PAW files with an added f projector that was set by agreement with VASP.", "Nothing tests how far the two crystals would react in time, or whether this interface could be grown. Other faces, endings or oxygen contents can give very different values."], "caution": "Some of these results are doubtful; see the notes after them.", "substrate": {"formula": "W2C", "space_group": "Pbcn", "lattice_lengths_A": [4.705, 6.063, 5.194], "face": "(101)", "cells_in_the_ending": 1, "outer_planes_before_relaxing": "W₂, WC₂ at 0.4 Å, W at 0.6 Å, W₂ at 1.8 Å", "on_the_relaxed_bare_face": "each element's outermost atom lies at a depth of 0.0 Å for C and 0.3 Å for W", "bare_work_function_eV": 4.54}, "film": {"formula": "Pm", "space_group": "P6_3/mmc", "lattice_lengths_A": [3.66, 3.66, 11.747], "face": "(0001)", "cells_in_the_ending": 1, "outer_planes_before_relaxing": "Pm, Pm at 2.9 Å", "note": "The lattice lengths are the unstrained crystal's, and the bare levels the strained film's.", "bare_work_function_eV": 3.43}, "fit": "4 cells of Pm(0001) on 1 of W₂C(101), with [1-100] along [010], in 42.5 Å² and 58 atoms; the film is strained by −4.3% and −4.4% in the plane and +6.5% along its normal", "values": {"work_of_separation_J_per_m2": 4.01, "shortest_distance_across_A": 2.48, "contact_potential_eV": -1.11}, "standard_errors": {"work_of_separation_J_per_m2": 0.03, "contact_potential_eV": 0.13}, "definitions": {"work_of_separation_J_per_m2": "The energy to part the interface into two relaxed slabs, with the film still strained.", "shortest_distance_across_A": "The shortest distance between an atom of the substrate and one of the film.", "contact_potential_eV": "The film's work function less the substrate's, on the bare faces that join.", "standard_errors": "Rough allowances for tied endings, a field in a slab, charge in r²SCAN's bands or a semimetal's gap on the k-mesh. They aren't statistical, and leave out the method's own error."}, "search": ["the learned potential PET-MAD, with D3's dispersion, relaxed 48 placings of 3 pairs of endings, and has a work of separation of 3.98 J/m² for this one", "W₂C ends, before relaxing and in one cell of its face, in W₂, WC₂ at 0.4 Å, W at 0.6 Å, W₂ at 1.8 Å", "Pm ends, before relaxing and in one cell of its face, in Pm, Pm at 2.9 Å", "the potential has no spin, and was given La in place of Pm"], "other_endings": ["in the same DFT with W₂C ending in W, W₂ at 1.2 Å, WC₂ at 1.5 Å, W at 1.7 Å (the cut goes through a plane of W₂, and leaves it partly filled, with W), which ranks 0.03 J/m² behind: contact potential −0.85 eV and work of separation 4.07 J/m², with a bare work function of 4.28 eV for W₂C and Pm–C nearest across (its joined cell's furthest atom, of Pm, moved 0.94 Å)", "in the same DFT with W₂C ending in WC₂, W₂ at 0.5 Å, W₂ at 1.7 Å, WC₂ at 2.1 Å (the cut goes through a plane of W₂C₂, and leaves it partly filled, with WC₂), which ranks 0.11 J/m² behind: contact potential −1.13 eV and work of separation 3.98 J/m², with a bare work function of 4.56 eV for W₂C and Pm–C nearest across (its joined cell's furthest atom, of Pm, moved 1.18 Å)", "another pair of endings ties with the first, in this ranking or in the potential's alone, so its values could have come first"], "bonding": "shortest distance across 2.48 Å (Pm–C, the film's atom first); contacts within 1.17 times their covalent radii and 0.7 Å of both atoms' shortest: Pm–C 7.1 per nm² at 2.48–2.52 Å, Pm–W 11.8 per nm² at 2.97–3.15 Å", "structure": {"cell_A": [[6.063, 0.0, 0.0], [0.0, 7.008, 0.0], [0.0, 0.0, 35.84]], "symbols": "W W C C W W W W C C W W W W C C W W W W C C W W W W C C W W W W C C W W W W C C W W Pm Pm Pm Pm Pm Pm Pm Pm Pm Pm Pm Pm Pm Pm Pm Pm", "substrate_atoms": 42, "positions_from_the_learned_potential_A": [[3.8, 2.78, 6.8], [0.66, 2.98, 6.88], [2.15, 1.5, 6.65], [0.71, 5.0, 6.87], [0.86, 7.0, 7.31], [3.63, 0.19, 7.43], [2.31, 4.92, 8.3], [5.31, 4.87, 8.44], [3.77, 3.43, 8.69], [5.33, 6.93, 8.67], [5.35, 2.01, 8.92], [2.25, 1.97, 8.97], [3.78, 6.79, 10.13], [0.76, 6.77, 10.16], [2.3, 5.33, 10.39], [0.74, 1.85, 10.46], [0.75, 3.95, 10.68], [3.79, 3.89, 10.73], [2.29, 1.73, 11.87], [5.32, 1.69, 11.92], [3.77, 0.27, 12.17], [5.33, 3.78, 12.17], [5.32, 5.86, 12.43], [2.29, 5.82, 12.48], [3.78, 3.66, 13.6], [0.75, 3.61, 13.66], [2.3, 2.2, 13.96], [0.74, 5.71, 13.91], [0.76, 0.79, 14.18], [3.78, 0.74, 14.23], [2.29, 5.61, 15.33], [5.33, 5.55, 15.42], [3.77, 4.13, 15.65], [5.32, 0.63, 15.68], [5.32, 2.72, 15.9], [2.32, 2.63, 16.04], [3.71, 0.44, 17.04], [0.81, 0.51, 17.07], [2.23, 6.06, 17.49], [0.73, 2.54, 17.44], [0.73, 4.6, 17.5], [3.79, 4.7, 17.62], [5.35, 0.21, 29.19], [1.3, 0.21, 26.1], [0.57, 1.86, 22.8], [2.26, 6.54, 20.02], [5.35, 3.71, 29.19], [1.3, 3.71, 26.1], [0.97, 5.33, 23.29], [2.24, 2.8, 19.52], [2.31, 1.96, 29.19], [4.33, 1.96, 26.1], [3.67, 3.65, 22.95], [5.15, 2.09, 19.33], [2.31, 5.46, 29.19], [4.33, 5.46, 26.1], [3.9, 0.4, 22.99], [5.35, 5.52, 20.08]], "relaxed_positions_A": [[3.8, 2.78, 6.8], [0.66, 2.98, 6.88], [2.15, 1.5, 6.65], [0.71, 5.0, 6.87], [0.86, 7.0, 7.31], [3.63, 0.19, 7.43], [2.31, 4.92, 8.3], [5.31, 4.87, 8.44], [3.77, 3.43, 8.69], [5.33, 6.93, 8.67], [5.35, 2.01, 8.92], [2.25, 1.97, 8.97], [3.78, 6.79, 10.13], [0.76, 6.77, 10.16], [2.3, 5.33, 10.39], [0.74, 1.85, 10.46], [0.75, 3.95, 10.68], [3.79, 3.89, 10.73], [2.29, 1.73, 11.87], [5.32, 1.69, 11.92], [3.77, 0.27, 12.17], [5.33, 3.78, 12.17], [5.32, 5.86, 12.43], [2.29, 5.82, 12.48], [3.77, 3.64, 13.61], [0.74, 3.58, 13.65], [2.3, 2.18, 13.96], [0.74, 5.69, 13.91], [0.75, 0.77, 14.2], [3.79, 0.72, 14.24], [2.3, 5.57, 15.34], [5.34, 5.52, 15.4], [3.78, 4.08, 15.64], [5.33, 0.57, 15.69], [5.35, 2.67, 15.92], [2.33, 2.58, 16.05], [3.71, 0.41, 17.04], [0.81, 0.47, 17.11], [2.25, 5.99, 17.47], [0.73, 2.49, 17.49], [0.74, 4.54, 17.48], [3.82, 4.63, 17.6], [5.77, 0.08, 29.02], [1.73, 0.09, 25.93], [0.82, 1.72, 22.89], [2.31, 6.46, 19.92], [5.77, 3.59, 29.02], [1.73, 3.59, 25.93], [0.89, 5.19, 23.1], [2.21, 2.82, 19.51], [2.74, 1.84, 29.02], [4.76, 1.84, 25.93], [3.86, 3.64, 22.94], [5.16, 2.04, 19.31], [2.74, 5.34, 29.02], [4.76, 5.34, 25.93], [3.92, 0.19, 23.02], [5.36, 5.55, 19.97]], "largest_force_eV_per_A": 0.072}, "notes_on_the_results": {"warnings": ["In the joined cell, through much of the slab of Pm, some distances between neighbours have changed by about 0.3 Å beyond any strain, so it may no longer have the structure that is named."]}, "run_times": ["structure search with the learned potential PET-MAD and D3 (58 atoms): 146 s on 16 vCPUs (Intel Xeon).", "r²SCAN+rVV10 relaxation of a slab in our DFT code, 8 runs (16 to 58 atoms): 35 to 537 s each on 16 vCPUs (AMD EPYC, Intel Xeon).", "r²SCAN+rVV10 single point of a slab in our DFT code, 7 runs (16 to 58 atoms): 17 to 151 s each on 16 vCPUs (AMD EPYC, Intel Xeon)."]}